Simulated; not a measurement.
{"formula": "TiMnCu4Al2", "space_group": "P4/mmm", "property": "optical response and colour of a metal", "method": {"name": "r²SCAN", "program": "dft", "known_error": "In our tests on 21 metals, its reflectance near 633 nm missed the measured one by 4 percentage points in the median, but by 19 to 28 in copper, TiN and AuAl₂, and in an earlier test by 38 in VN."}, "notes": ["The spectrum is that of independent particles, without local fields or spin–orbit coupling. The free electrons' damping isn't calculated, but taken as 0.1 eV. The transitions between bands are smeared by 0.1 eV, and their lifetimes, which would smooth peaks and dips, are left out.", "A reflectance is a flat surface's at normal incidence, and the colour is that of its mirror reflection in daylight. They and ε are means over polarisations. The film is free-standing and has that mean ε, and the sunlight is AM1.5G. The sphere is far smaller than the wavelength, and a value for a range is a mean over photon energy. The dip is the lowest clear local minimum from 390 to 750 nm, and its place is only rough.", "r²SCAN puts the filled d bands of Cu too high, so any transitions from them begin too low, in a true metal by some tenths of an eV. These are the figures of the magnetic order that is given, and can change much with that order. The plasma energy and colour can be far off if the moments are false.", "The lowest plasmon is taken as the first energy at which ε₁ rises through zero with an ε₂ under 2, or under 5 if that zero is sharp. The strongest peak of energy loss can lie far higher. Over 8 eV ε₁ often grazes zero, so the plasmon can be many eV wide, and another zero could have counted. Its energy hasn't been tested against measurement.", "The remaining notes are on the crystal's structure and ground state.", "r²SCAN can give a metal moments that are too large, or that the real one lacks, and can choose the wrong order."], "values": {"unscreened_plasma_energy_of_free_electrons_eV": 4.38, "least_unscreened_plasma_energy_over_polarisations_eV": 4.26, "polarisation_of_plasmon_and_onset": "none, as they are those of the mean ε", "lowest_plasmon_eV": 15.2, "interband_onset_eV": null, "reflectance_percent": {"450 nm": 48, "550 nm": 45, "633 nm": 47, "650 nm": 48}, "permittivity_at_633_nm": {"ε1": 2.3, "ε2": 16}, "dip_in_reflectance": {"wavelength_nm": 530, "reflectance_percent": 45}, "interband_ε2": {"0.5 eV": 36, "0.75 eV": 25, "1 eV": 23, "1.25 eV": 25, "1.5 eV": 22, "2 eV": 16, "3 eV": 13, "5 eV": 12}, "colour_CIELAB": {"L*": 74, "a*": 2, "b*": -2, "C*": 3}, "sunlight_absorbed_by_an_opaque_piece_percent": 46, "daylight_through_a_10_nm_film_percent": 29, "width_of_hyperbolic_range_eV": 0.0, "absorption_of_a_small_sphere_in_water_um2_per_um3": {"400 to 700 nm": 15, "700 to 1350 nm": 6.1}, "mean_interband_ε2_from_800_to_2500_nm": 25}, "structure": {"cell": {"a": 4.234, "c": 5.892}, "sites": [["Ti", "1a", 0, 0, 0], ["Mn", "1d", 0.5, 0.5, 0.5], ["Cu", "4i", 0, 0.5, 0.2494], ["Al", "1b", 0, 0, 0.5], ["Al", "1c", 0.5, 0.5, 0]], "relaxed_in": "r²SCAN", "starting_structure": "a calculated one from the Open Quantum Materials Database"}, "ground_state": {"method": "r²SCAN", "program": "dft", "energy_above_hull_meV_per_atom": 15, "magnetic_order": "ferromagnetic"}, "notes_on_the_results": {"notes": ["The free electrons' plasma energy is 4.38 eV (4.3 across c and 4.6 along c). The mean ε₁ first rises through zero at 1.02 eV, but with an ε₂ of 25 that is too damped to count as a plasmon. The lowest zero that is sharp, or has little loss, is the plasmon at 15.20 eV.", "The mean ε₂ of the transitions between bands is already over 1 at 0.3 eV, the lowest energy that is looked at, so no onset is given. A clear window, in which it stays under 1 just above the plasmon, is looked for only where the plasmon lies under 5 eV.", "The absorption of a small sphere of it in water has no strong, clear peak between 0.5 and 5 eV, but rises to 46 μm² per μm³ by 5 eV. The sphere's plasmon needs ε₁ near −3.5 and a small ε₂.", "From 0.97 eV to 1.86 eV, ε₁ is negative for one polarisation and positive for another, and that is the widest of several such stretches. But to count as hyperbolic it has to be larger in size than ε₂ in both, and no such range is 0.05 eV wide. Within that stretch it comes nearest at 1.30 eV, where ε is 4.3 + 26i across c and −4.2 + 27i along c."]}, "run_times": {"this_property": ["r²SCAN single point with independent-particle optics (8 atoms, 1,152 k-points, 288-point k-mesh for the optics, 103 bands, k·p interpolation between the k-points, spin-polarised): 36 s on 16 vCPUs (AMD EPYC)."]}}